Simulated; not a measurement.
{"formula": "V6CoPt", "space_group": "Pm-3", "property": "electric field gradients and quadrupole couplings", "method": {"name": "r²SCAN", "program": "dft", "known_error": "In our tests on 74 crystals, none a known magnet or with a U, 83 quadrupole couplings lay typically 10% from the measured ones, but small ones can be far off, and in four salts with nearly degenerate d orbitals Fe's Mössbauer splittings were mostly 1.6 to 3 times too large."}, "notes": ["The gradients are for atoms at rest. Vzz is the tensor's principal value of largest size. A coupling is the size of eQVzz/h, for the isotope's tabulated quadrupole moment Q (Stone, IAEA, INDC(NDS)-0833, 2021).", "Spin–orbit coupling is left out, which can move the gradients at and beside Pt. In our tests it moved some heavy elements' by next to nothing, and Bi's in Bi₂Se₃ by over half.", "The gradients are those of the magnetic state, whose order, uneven filling of the orbitals or slight distortion can give a site a gradient or an asymmetry that the structure's symmetry forbids. Where it makes a site's atoms differ, the largest is given. An NQR line leaves out the hyperfine field of that order, which would split it.", "The remaining notes are on the crystal's structure and ground state.", "r²SCAN puts the magnetic metals Cr, Fe and Co too low in energy beside many of their compounds, so one that has been made can seem unstable, most of all where that element is among its competing phases.", "r²SCAN can give a metal moments that are too large, or that the real one lacks, and can choose the wrong order."], "caution": "The crystal's structure or ground state is in some doubt; see the notes after the results.", "values": {"sites": {"V": {"Vzz_1e21_V_per_m2": 1.99, "asymmetry": 0.29, "Vzz_axis": "along ⟨100⟩ (towards a neighbouring V)", "isotope": "51V", "quadrupole_coupling_size_MHz": 2.5, "highest_NQR_line_MHz": 0.53}, "Co": {"Vzz_1e21_V_per_m2": 0.0}, "Pt": {"Vzz_1e21_V_per_m2": 0.0}}}, "structure": {"cell": {"a": 4.71}, "sites": [["V", "6f", 0.244, 0, 0.5], ["Co", "1a", 0, 0, 0], ["Pt", "1b", 0.5, 0.5, 0.5]], "relaxed_in": "r²SCAN", "starting_structure": "a calculated one from the Open Quantum Materials Database"}, "ground_state": {"method": "r²SCAN", "program": "dft", "energy_above_hull_meV_per_atom": 20, "magnetic_order": "ferromagnetic", "kind_of_order_is_decided_in_this_method": false}, "notes_on_the_results": {"notes": ["By Löwdin's projections, V's d orbitals hold 4.01 electrons, and dxy + dx²−y² − (dxz + dyz)/2 − dz² is −0.37, with z along the axis of Vzz. These counts move charge from anions to cations, so they compare only between sites with like neighbours, and to about 0.03 electron. A positive imbalance makes Vzz more positive, but uneven p orbitals, which aren't counted, often outweigh it.", "The remaining notes are on the crystal's structure and ground state.", "The magnetic order is undecided, since the lowest states are too close to rank with confidence."]}, "run_times": {"this_property": ["r²SCAN single point with electric field gradients, 6 runs (8 atoms, spin-polarised): from 37 s (2,000 k-points) to 91 s (4,000 k-points) on 16 vCPUs (AMD EPYC), summing to 6.6 min.", "r²SCAN single point (8 atoms, 864 k-points, spin-polarised): 79 s on 4 vCPUs (AMD EPYC).", "Together these used 1.8 vCPU-hours."]}}